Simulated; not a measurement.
{"formula": "La2Au3Zn4Ga", "space_group": "P-4m2", "property": "electric field gradients and quadrupole couplings", "method": {"name": "r²SCAN", "program": "dft", "known_error": "These runs use's own PAW data, which differ from the ground state's."}, "notes": ["The gradients are for atoms at rest. Vzz is the tensor's principal value of largest size. A coupling is the size of eQVzz/h, for the isotope's tabulated quadrupole moment Q (Stone, IAEA, INDC(NDS)-0833, 2021). A site's number counts its element's sites in the structure's order.", "Spin–orbit coupling is left out, which can move the gradients at and beside Au. In our tests it moved some heavy elements' by next to nothing, and Bi's in Bi₂Se₃ by over half."], "caution": "Some of these results are doubtful; see the notes after them.", "values": {"sites": {"La": {"Vzz_1e21_V_per_m2": 5.81, "asymmetry": 0.11, "isotope": "139La", "quadrupole_coupling_size_MHz": 28.9, "highest_NQR_line_MHz": 6.19}, "Au1": {"Vzz_1e21_V_per_m2": -7.48, "asymmetry": 0.0, "Vzz_axis": "along c", "isotope": "197Au", "quadrupole_coupling_size_MHz": 98.9, "highest_NQR_line_MHz": 49.5}, "Au2": {"Vzz_1e21_V_per_m2": -7.73, "asymmetry": 0.39, "Vzz_axis": "along c (towards a neighbouring Zn)", "isotope": "197Au", "quadrupole_coupling_size_MHz": 102, "highest_NQR_line_MHz": 52.4}, "Zn1": {"Vzz_1e21_V_per_m2": -1.84, "asymmetry": 0.0, "isotope": "67Zn", "quadrupole_coupling_size_MHz": 5.43, "highest_NQR_line_MHz": 1.63}, "Zn2": {"Vzz_1e21_V_per_m2": -1.07, "asymmetry": 0.0, "isotope": "67Zn", "quadrupole_coupling_size_MHz": 3.15, "highest_NQR_line_MHz": 0.946}, "Zn3": {"Vzz_1e21_V_per_m2": -1.0, "asymmetry": 0.92, "isotope": "67Zn", "quadrupole_coupling_size_MHz": 2.95, "highest_NQR_line_MHz": 0.789}, "Ga": {"Vzz_1e21_V_per_m2": -7.49, "asymmetry": 0.0, "isotope": "69Ga", "quadrupole_coupling_size_MHz": 31.0, "highest_NQR_line_MHz": 15.5}}}, "structure": {"cell": {"a": 4.339, "c": 10.861}, "sites": [["La", "2g", 0, 0.5, 0.2463], ["Au", "1a", 0, 0, 0], ["Au", "2g", 0, 0.5, 0.6348], ["Zn", "1c", 0.5, 0.5, 0.5], ["Zn", "1d", 0, 0, 0.5], ["Zn", "2g", 0, 0.5, 0.8704], ["Ga", "1b", 0.5, 0.5, 0]], "relaxed_in": "r²SCAN", "starting_structure": "a calculated one from the Alexandria database"}, "ground_state": {"method": "r²SCAN", "program": "dft", "energy_above_hull_meV_per_atom": 20, "magnetic_order": "none"}, "notes_on_the_results": {"notes": ["By Löwdin's projections in the DFT code, Au1's d orbitals hold 9.67 electrons, and dxy + dx²−y² − (dxz + dyz)/2 − dz² is +0.01, with z along the axis of Vzz; Au2's d orbitals hold 9.69 electrons, and dxy + dx²−y² − (dxz + dyz)/2 − dz² is −0.01, with z along the axis of Vzz. These counts move charge from anions to cations, so they compare only between sites with like neighbours, and to about 0.03 electron. A positive imbalance makes Vzz more positive, but uneven p orbitals, which aren't counted, often outweigh it.", "The gradient at Au1 and Au2 is less sure than the known error says. Those of linear gold(I) were 11 to 38% too small, and those of square-planar gold(III) up to 1.9 mm/s off, most of all where the measured one is near zero.", "At La, Zn1, Zn2, Zn3 and Ga, a coarser mesh of k-points may change the gradient by up to a quarter, or by 0.04 × 10²¹ V/m² where it is small.", "Where the asymmetry is near 1, Vzz's sign and axis say little."]}, "run_times": {"this_property": ["r²SCAN single point with electric field gradients (10 atoms, 1,960 k-points): 2.9 min on 4 vCPUs (Intel Xeon).", "r²SCAN single point with electric field gradients on a coarser k-mesh as a check (10 atoms, 968 k-points): 1.8 min on 4 vCPUs (Intel Xeon).", "r²SCAN single point (10 atoms, 432 k-points): 47 s on 4 vCPUs (AMD EPYC).", "Together these used 22 vCPU-minutes."]}}